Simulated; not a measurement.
{"formula": "Ba3SrPd", "space_group": "Pmn2_1", "property": "orbital make-up of the electronic states", "method": {"name": "r²SCAN+rVV10, with Löwdin's projections of the states", "program": "our DFT code", "known_error": "In our tests on 61 crystals, our DFT code and VASP agreed within 0.05 eV on a centre and 1 point on a share nine times in ten, but another choice of orbitals often changes a share by 10 to 60% of itself, and typically moves a centre by 0.1 eV, or by 0.3 for an early metal's d and 0.7 for a metal's p."}, "notes": ["Our DFT code projects the states on free atoms' orbitals, made orthogonal by Löwdin's method, and our own script averages over energy, so counts and shares are approximate.", "The remaining notes are on the crystal's structure and ground state.", "r²SCAN+rVV10 can give a metal moments that are too large, or that the real one lacks, and can choose the wrong order."], "caution": "Some of these results are doubtful; see the notes after them.", "values": {"filled_shells": null, "shares_at_the_fermi_level_percent": null}, "structure": {"cell": {"a": 8.919, "b": 7.744, "c": 7.389}, "sites": [["Ba", "2a", 0, 0.1705, 0], ["Ba", "4b", 0.2486, 0.3347, 0.49], ["Sr", "2a", 0, 0.8192, 0.4834], ["Pd", "2a", 0, 0.5021, 0.2388]], "relaxed_in": "r²SCAN+rVV10", "starting_structure": "a calculated one from the Alexandria database"}, "ground_state": {"method": "r²SCAN+rVV10", "program": "our DFT code", "energy_above_hull_meV_per_atom": 10, "magnetic_order": "ferromagnetic", "kind_of_order_is_decided_in_this_method": false}, "notes_on_the_results": {"notes": ["A run for this analysis departs from the ground state's: a moment differs by 0.31 μB. So one of the two isn't converged, or they are in different states. For that reason its figures, which follow, don't count as the crystal's values. Filled states per atom, of the shells that this analysis covers, with their centre, and in brackets their mean energies around the 10% and the 90% mark: Ba 5p, 6.0 electrons at −14.45 eV (−14.74 to −14.24); Pd 4d, 9.7 electrons at −3.07 eV (−3.17 to −2.93). Energies are from the Fermi level, and states are counted down to −12 eV, or −17 for Ba 5p. A shell may have gaps between its marks, and a little weight in a distant band can pull either one far out.", "A run for this analysis departs from the ground state's: a moment differs by 0.31 μB. So one of the two isn't converged, or they are in different states. For that reason its figures, which follow, don't count as the crystal's values. States at the Fermi level, per eV and per atom of each element: Ba 5d 0.517, Sr 4d 0.400 and Pd 4d 0.035. So the states there are 63% Ba 5d, 16% Sr 4d, 1% Pd 4d and 19% in other orbitals. The d shells of Ba and Sr are wide enough to take in part of their neighbours' states, so their shares can be too high. All the states, of both spins, per eV and atom: 0.492 at the Fermi level. Below it they average 0.678 over 0.3 eV and 0.723 over 1.5 eV, and above it 0.916 and 1.575. Within 1.5 eV of the Fermi level, and averaged over about 0.1 eV, that density is highest (2.06) at +1.25 eV. It is lowest (0.45) at −1.10 eV.", "The remaining notes are on the crystal's structure and ground state.", "The magnetic order is undecided, since no order with opposed spins was tried."]}, "run_times": {"this_property": ["Our DFT code, r²SCAN+rVV10 single point with density of states, 4 runs (10 atoms, 648-point k-mesh for the density of states, spin-polarised): from 5.7 min (100 k-points) to 13 min (336 k-points) on 16 vCPUs (AMD EPYC), summing to 38 min.", "Of these, the runs added for the analysis of the shells (methods run: r²SCAN+rVV10) used 5.0 vCPU-hours.", "Of these, the runs added for the analysis of the Fermi level (methods run: r²SCAN+rVV10) used 5.1 vCPU-hours.", "A calculation may also rest on runs that weren't added for it."]}}